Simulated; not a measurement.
{"formula": "Rb2Mo(IO3)6", "space_group": "R-3", "property": "effective masses", "method": {"name": "r²SCAN without spin–orbit coupling or phonons, as the bare bands' conductivity masses, averaged over each edge's carriers at 300 K", "program": "The DFT code and BoltzTraP2 26.3.1"}, "notes": ["A carrier's mass is the harmonic mean over directions.", "The distance to the next band is the least at one k-point, among the states within 0.1 eV of the edge.", "Spin–orbit coupling on its heavy atoms can change the masses markedly.", "The moments are held in their order, which a real crystal may have lost at 300 K. Another order, even of nearly the same energy, can halve or double a heavy mass.", "Values are capped at 50 mₑ. A heavier mass is only rough, and the interpolation's noise can make it far too light.", "The remaining notes are on the crystal's structure and ground state.", "r²SCAN can choose the wrong magnetic order, or give one to a crystal that really has none."], "caution": "Some of these results are doubtful; see the notes after them.", "values": {"electron_mass_mₑ": "over 50", "electron_masses_by_direction_mₑ": {"in the ab plane": "over 50", "along c": "over 50"}, "electron_density_of_states_mass_mₑ": 18, "effective_density_of_conduction_states_at_300_K_per_cm3": 1.9e+21, "distance_to_the_next_conduction_band_of_its_spin_eV": 0.73, "hole_mass_mₑ": "over 50", "hole_masses_by_direction_mₑ": {"in the ab plane": "over 50", "along c": "over 50"}, "hole_density_of_states_mass_mₑ": 21, "effective_density_of_valence_states_at_300_K_per_cm3": 2.4e+21, "distance_to_the_next_valence_band_of_its_spin_eV": 0.0}, "structure": {"cell": {"a": 11.508, "c": 11.505}, "sites": [["Rb", "6c", 0, 0, 0.3329], ["Mo", "3a", 0, 0, 0], ["I", "18f", 0.0182, 0.4063, 0.7772], ["O", "18f", 0.0467, 0.5739, 0.3599], ["O", "18f", 0.0663, 0.5413, 0.122], ["O", "18f", 0.074, 0.1612, 0.1048]], "relaxed_in": "r²SCAN", "starting_structure": "a measured one from the Crystallography Open Database"}, "ground_state": {"method": "r²SCAN", "program": "dft", "energy_above_hull_meV_per_atom": 57, "magnetic_order": "antiferromagnetic"}, "notes_on_the_results": {"notes": ["Electrons: 1400 mₑ in the ab plane and 670 along c, with a harmonic mean of 1000. Their density-of-states mass, with all bands and valleys, is 17.9 mₑ. At the edge's own wavevector, the next band of its spin lies 0.73 eV higher. Among the states within 0.1 eV of the edge, that vertical distance is no smaller.", "Holes: 110 mₑ in the ab plane and 230 along c, with a harmonic mean of 130. Their density-of-states mass, with all bands and valleys, is 20.7 mₑ. At the edge's own wavevector, the next band of its spin lies 0.03 eV lower. Among the states within 0.1 eV of the edge, that vertical distance falls to zero.", "The gap of these bands, 0.63 eV, is well under HSE06's, 1.93, so their edges may be other states than the real ones, or have other shapes.", "The magnetic cell is twice as large as the crystal's primitive cell. That folds the bands, so the next band can be the same one, brought from another wavevector.", "The interpolation failed our checks on a uniform k-mesh of 64 points, so these masses are from one of 162, with any finer points near the band edges.", "A check of the slopes at some points suggests that the interpolation makes the holes about 12% too heavy.", "The remaining notes are on the crystal's structure and ground state.", "Without a U, the gap in r²SCAN of a compound with moments on an open d shell can be several times too narrow."], "on_the_method": {"known_error": "We have no test on magnets or on bands as narrow as its electrons' and holes', whose masses depend strongly on the functional, and whose real carriers often hop as small polarons."}}, "run_times": {"this_property": ["r²SCAN single point with band energies, 10 runs (54 atoms, 50 k-points, spin-polarised): from 25 s (bands at 1 k-point) to 8.4 min (bands at 320 k-points) on 16 vCPUs (AMD EPYC), summing to 35 min.", "BoltzTraP2, band interpolation and Boltzmann transport, 2 runs (54 atoms, 6 bands): 2 s (44 irreducible k-points) and 4 s (14 irreducible k-points) on 4 vCPUs (Intel Xeon).", "Together these used 9.3 vCPU-hours."]}}